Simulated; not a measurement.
{"material": "amorphous SiO₂/largely crystalline HfO₂ with an oxide layer of 75% Tl and 25% Lu", "family": "dipole layers between amorphous silica and largely crystalline hafnia", "design": {"dopant": "Tl", "codopant": "Lu", "share": 25}, "added_cations_1e14_per_cm2": {"Lu": 1.81, "Tl": 5.44}, "method": "Learned potentials made this structure. NEP89 quenched the two films, and PET-MAD relaxed them, and then, with every mass set to 25 u, melted the middle of the stack at 5000 K, held it at 3200 K for 4.5 ps, cooled it to 1400 K in 9 ps and then to 100 K, and relaxed it. r²SCAN at 500 eV (PAW, Γ point, dipole correction) then relaxed it for up to 12 steps, towards 0.12 eV/Å. Atoms tagged 0 stayed where the potentials put them, and those tagged 2 moved as one body. The undoped stacks' and crystalline oxides' values were calculated beforehand in the DFT code, with the same PAW files. A threshold shift is the vacuum step of a blank, which is the same stack with a layer of HfO₂, less this stack's.", "check_against_measurements": "This method missed its check: for six elements, differences between mean shifts were 0.32 V off, where 0.25 was allowed and predicting no change gives 0.44. That supports a large change's direction, and not its size. The other quantities are unchecked. No measured shift was compared for Lu. No measured shift was compared for Tl.", "limits": "There is no silicon channel, gate metal or fixed charge, and the layer was put at the interface by hand. The potentials have no explicit long-range electrostatics. PET-MAD's energies favour large dipoles more than r²SCAN's do, so it probably exaggerates differences between layers. The slab's free faces can set its gap. The melt's height is fixed by an assumed volume for each oxide, which the added thickness mostly repeats.", "note": "This is one small glass. Its step scatters from glass to glass by 0.6 to 1.2 V, depending on the layer, so only the mean of many is a prediction. A state's shares are as the DFT code divides it among the atoms, and another division would give other shares.", "zero_of_the_shifts": "The blank only adds HfO₂ to HfO₂, which should shift nothing, yet its vacuum step lies 0.26 ± 0.05 V from that of the stack with no layer, for an unknown cause. So the zero of these shifts is unsure by about that much, and those from the blank were mostly more negative than the measured ones.", "threshold_shift_of_all_cells_V": {"mean": -0.872, "standard_error": 0.071, "cells": 125, "mean_from_the_stack_with_no_layer": -0.607}, "r2SCAN": {"vacuum_step_hafnia_less_silica_eV": -0.361, "slab_gap_eV": 3.505, "highest_filled_state_shares": {"O": 0.87, "Si": 0.0, "Hf": 0.05, "Lu": 0.01, "Tl": 0.07}, "lowest_empty_state_shares": {"O": 0.35, "Si": 0.01, "Hf": 0.05, "Lu": 0.0, "Tl": 0.58}, "threshold_shift_V": -1.232, "largest_force_left_eV_per_angstrom": 0.649, "dopants": {"Lu": {"effective_coordination_number": 3.97, "oxygen_bond_angstrom": 2.09, "share_of_its_oxygens_on_Si": 0.38, "share_of_its_oxygens_on_Hf": 0.62}, "Tl": {"effective_coordination_number": 3.42, "oxygen_bond_angstrom": 2.658, "share_of_its_oxygens_on_Si": 0.43, "share_of_its_oxygens_on_Hf": 0.62}}, "Si_O_Si_bridges": 46, "oxygens_on_one_Si": 5, "O_O_bonds": 0}, "structure_from_the_learned_potentials": {"cell_angstrom": [10.5, 10.5, 29.0], "elements": "O O O Si O O Si O O Si Si Si O O Si Si O Si O Si O Si Si Si O O Si O Si O O O Si Si O O Si O O Si O O Si O O O O O O O O O O Si O Si Si O O Si O O O O O O O O Si O O O O O O O Hf Hf Hf Hf Hf Hf O Hf O Hf O O O O Hf O Hf O O O Hf O O Hf O O O O O O Hf Hf O O O O Hf Hf O O O O O O O O O O Hf O O O O O Hf Hf Hf Hf O Hf O Hf O O O O O Hf O Lu O Tl O Tl Tl O O O Tl Tl Lu Tl", "tags": "10010000100000111011110111110010001010000100001011110011000110000111010121122221211111121222112222112211111121212121211121222121221122221212122111111111111111", "positions_angstrom": [[1.691, 10.418, 12.871], [1.394, 6.51, 7.418], [8.62, 4.161, 5.161], [9.869, 7.631, 11.023], [8.257, 10.079, 8.7], [5.277, 7.773, 5.632], [3.845, 8.242, 6.2], [9.301, 0.424, 6.599], [6.46, 10.171, 10.591], [4.896, 7.31, 8.911], [1.675, 0.043, 8.786], [8.517, 4.153, 8.288], [9.757, 8.275, 7.332], [2.667, 0.768, 7.749], [8.048, 10.193, 10.303], [7.62, 2.123, 12.058], [8.436, 1.096, 11.039], [6.628, 7.547, 6.486], [4.468, 5.914, 9.604], [2.796, 0.381, 11.783], [3.906, 2.116, 9.786], [5.74, 6.867, 12.889], [4.367, 3.67, 6.203], [5.381, 9.225, 11.28], [8.803, 8.859, 10.885], [9.236, 6.242, 11.64], [8.036, 5.162, 11.288], [1.627, 8.234, 14.405], [2.022, 5.938, 6.035], [6.277, 7.185, 8.053], [7.983, 1.722, 13.563], [3.202, 4.806, 6.069], [3.911, 0.792, 6.738], [8.727, 9.536, 7.25], [6.2, 2.678, 9.861], [3.847, 7.892, 7.804], [0.793, 9.126, 13.363], [3.892, 2.138, 5.78], [4.679, 3.568, 7.793], [0.535, 7.675, 8.138], [0.061, 2.708, 6.329], [6.774, 5.862, 12.079], [7.195, 4.681, 5.831], [7.486, 8.92, 6.418], [1.434, 8.998, 8.382], [0.747, 5.16, 5.318], [9.931, 9.624, 14.048], [3.81, 9.864, 5.958], [10.499, 7.185, 9.589], [5.68, 6.957, 14.495], [4.269, 6.531, 12.273], [3.417, 1.841, 12.121], [7.202, 4.192, 7.369], [10.064, 4.243, 5.98], [6.141, 8.38, 12.422], [3.864, 5.482, 11.079], [5.148, 2.332, 8.721], [7.341, 6.294, 5.77], [0.371, 0.977, 8.585], [4.739, 2.529, 11.19], [2.124, 0.124, 10.327], [2.702, 7.331, 5.446], [9.688, 4.899, 7.431], [8.979, 2.593, 8.405], [5.714, 4.137, 5.353], [4.566, 4.102, 11.515], [5.966, 1.961, 12.169], [8.193, 4.956, 9.665], [9.943, 1.676, 7.453], [2.273, 5.37, 11.032], [5.21, 1.019, 7.734], [4.118, 9.928, 11.974], [10.132, 0.655, 23.839], [10.406, 6.195, 16.529], [1.715, 9.003, 17.896], [1.383, 3.048, 21.824], [3.136, 4.466, 22.305], [1.383, 1.803, 23.411], [8.389, 7.048, 23.414], [10.307, 5.422, 18.335], [6.635, 4.467, 22.304], [5.177, 7.352, 16.483], [1.776, 6.341, 18.595], [8.292, 8.282, 19.735], [10.249, 4.265, 20.186], [4.702, 2.724, 19.715], [4.962, 9.237, 17.298], [8.394, 8.297, 21.832], [2.991, 3.996, 16.106], [1.385, 5.576, 22.024], [10.136, 9.712, 22.317], [1.386, 8.297, 21.831], [1.334, 2.786, 19.834], [9.974, 7.018, 19.41], [10.139, 8.344, 23.794], [3.134, 8.346, 23.787], [8.384, 1.801, 23.409], [3.132, 3.098, 23.78], [6.579, 3.844, 20.138], [3.253, 5.093, 17.807], [10.133, 3.097, 23.785], [4.884, 0.327, 22.021], [2.928, 9.384, 20.109], [8.125, 8.966, 17.864], [10.2, 9.396, 20.134], [7.293, 0.559, 16.149], [6.742, 10.437, 18.026], [1.281, 8.152, 19.71], [4.886, 5.58, 22.016], [4.744, 6.41, 18.294], [6.632, 3.097, 23.775], [1.19, 3.717, 17.984], [3.132, 9.714, 22.314], [8.523, 2.955, 19.713], [3.139, 5.903, 23.833], [7.131, 6.702, 19.818], [8.386, 0.324, 22.025], [2.525, 0.956, 16.928], [3.34, 6.59, 16.269], [2.879, 1.561, 19.589], [3.134, 0.657, 23.836], [10.191, 1.742, 19.634], [1.382, 0.325, 22.026], [4.882, 3.054, 21.821], [6.634, 9.715, 22.313], [6.841, 6.298, 16.83], [6.636, 5.904, 23.832], [6.878, 9.708, 20.076], [8.39, 3.048, 21.823], [8.387, 5.577, 22.021], [3.386, 10.352, 18.379], [6.513, 5.388, 18.595], [4.883, 1.803, 23.405], [4.887, 7.05, 23.411], [10.135, 5.902, 23.837], [10.136, 4.463, 22.309], [7.676, 1.631, 18.596], [1.386, 7.049, 23.416], [8.458, 4.431, 18.265], [6.637, 8.346, 23.785], [0.019, 2.264, 15.384], [4.885, 8.302, 21.829], [6.632, 0.657, 23.834], [1.663, 2.593, 16.335], [4.961, 3.869, 18.103], [1.503, 7.556, 16.335], [0.503, 8.13, 12.063], [8.555, 6.888, 15.0], [5.074, 1.009, 18.672], [6.954, 3.102, 16.062], [5.215, 0.639, 14.367], [3.134, 4.13, 20.003], [4.809, 8.362, 10.08], [8.158, 3.665, 11.878], [1.445, 5.539, 13.291], [1.689, 3.88, 9.264], [9.096, 0.779, 14.943], [10.102, 0.155, 17.828]]}, "structure_after_r2SCAN": {"cell_angstrom": [10.5, 10.5, 29.0], "elements": "O O O Si O O Si O O Si Si Si O O Si Si O Si O Si O Si Si Si O O Si O Si O O O Si Si O O Si O O Si O O Si O O O O O O O O O O Si O Si Si O O Si O O O O O O O O Si O O O O O O O Hf Hf Hf Hf Hf Hf O Hf O Hf O O O O Hf O Hf O O O Hf O O Hf O O O O O O Hf Hf O O O O Hf Hf O O O O O O O O O O Hf O O O O O Hf Hf Hf Hf O Hf O Hf O O O O O Hf O Lu O Tl O Tl Tl O O O Tl Tl Lu Tl", "tags": "10010000100000111011110111110010001010000100001011110011000110000111010121122221211111121222112222112211111121212121211121222121221122221212122111111111111111", "positions_angstrom": [[1.954, 10.281, 12.915], [1.394, 6.51, 7.418], [8.62, 4.161, 5.161], [10.031, 7.616, 11.023], [8.257, 10.079, 8.7], [5.277, 7.773, 5.632], [3.845, 8.242, 6.2], [9.301, 0.424, 6.599], [6.661, 10.189, 10.783], [4.896, 7.31, 8.911], [1.675, 0.043, 8.786], [8.517, 4.153, 8.288], [9.757, 8.275, 7.332], [2.667, 0.768, 7.749], [8.207, 10.191, 10.323], [7.939, 2.098, 12.075], [8.681, 1.096, 10.987], [6.628, 7.547, 6.486], [4.446, 5.947, 9.649], [2.994, 0.285, 11.77], [3.958, 2.171, 9.826], [5.969, 6.718, 12.838], [4.367, 3.67, 6.203], [5.573, 9.154, 11.308], [8.994, 8.863, 10.872], [9.398, 6.224, 11.646], [8.238, 5.113, 11.268], [1.896, 7.938, 14.325], [2.022, 5.938, 6.035], [6.277, 7.185, 8.053], [8.383, 1.694, 13.547], [3.202, 4.806, 6.069], [3.911, 0.792, 6.738], [8.727, 9.536, 7.25], [6.265, 2.598, 9.825], [3.847, 7.892, 7.804], [1.09, 8.928, 13.335], [3.892, 2.138, 5.78], [4.679, 3.568, 7.793], [0.535, 7.675, 8.138], [0.061, 2.708, 6.329], [6.924, 5.728, 11.965], [7.195, 4.681, 5.831], [7.486, 8.92, 6.418], [1.434, 8.998, 8.382], [0.747, 5.16, 5.318], [10.208, 9.41, 13.98], [3.81, 9.864, 5.958], [10.559, 7.126, 9.57], [6.151, 6.659, 14.426], [4.454, 6.448, 12.317], [3.716, 1.698, 12.141], [7.202, 4.192, 7.369], [10.064, 4.243, 5.98], [6.321, 8.255, 12.419], [3.962, 5.41, 11.148], [5.148, 2.332, 8.721], [7.341, 6.294, 5.77], [0.371, 0.977, 8.585], [4.975, 2.485, 11.198], [2.199, 0.133, 10.327], [2.702, 7.331, 5.446], [9.688, 4.899, 7.431], [8.979, 2.593, 8.405], [5.714, 4.137, 5.353], [4.735, 4.053, 11.536], [6.286, 2.066, 12.18], [8.251, 4.961, 9.652], [9.943, 1.676, 7.453], [2.382, 5.202, 11.11], [5.21, 1.019, 7.734], [4.243, 9.761, 11.924], [10.965, -0.359, 23.585], [11.259, 5.374, 16.283], [2.509, 8.098, 17.676], [2.216, 2.034, 21.569], [3.969, 3.451, 22.051], [2.216, 0.788, 23.157], [9.222, 6.033, 23.16], [11.12, 4.488, 18.039], [7.468, 3.452, 22.05], [5.908, 6.527, 16.45], [2.574, 5.391, 18.492], [9.066, 7.276, 19.473], [11.086, 3.309, 19.924], [5.534, 1.811, 19.469], [5.629, 8.409, 17.154], [9.227, 7.282, 21.578], [3.821, 3.178, 15.834], [2.218, 4.562, 21.77], [10.969, 8.697, 22.063], [2.22, 7.283, 21.577], [2.178, 1.871, 19.569], [10.752, 6.081, 19.086], [10.972, 7.329, 23.54], [3.967, 7.331, 23.533], [9.217, 0.786, 23.155], [3.966, 2.084, 23.526], [7.416, 2.85, 19.857], [4.041, 4.225, 17.642], [10.966, 2.082, 23.531], [5.717, -0.687, 21.767], [3.731, 8.408, 19.883], [8.657, 7.853, 17.551], [10.977, 8.414, 19.881], [7.787, -0.29, 15.973], [7.501, 9.534, 17.869], [2.067, 7.189, 19.476], [5.719, 4.566, 21.762], [5.554, 5.468, 18.175], [7.465, 2.082, 23.521], [2.109, 2.869, 17.737], [3.966, 8.699, 22.06], [9.385, 1.987, 19.443], [3.972, 4.888, 23.579], [7.983, 5.655, 19.5], [9.22, -0.691, 21.771], [3.19, 0.151, 16.812], [4.089, 5.788, 16.135], [3.72, 0.621, 19.483], [3.967, -0.357, 23.582], [11.086, 0.813, 19.227], [2.215, -0.689, 21.772], [5.715, 2.039, 21.567], [7.467, 8.7, 22.059], [7.47, 5.24, 16.463], [7.469, 4.889, 23.578], [7.679, 8.709, 19.864], [9.223, 2.034, 21.569], [9.22, 4.562, 21.767], [4.117, 9.483, 18.236], [7.354, 4.345, 18.264], [5.716, 0.789, 23.151], [5.72, 6.035, 23.157], [10.968, 4.887, 23.583], [10.969, 3.449, 22.055], [8.574, 0.575, 18.433], [2.219, 6.034, 23.162], [9.306, 3.457, 17.983], [7.47, 7.331, 23.531], [0.707, 1.653, 15.36], [5.718, 7.288, 21.575], [7.465, -0.358, 23.58], [2.465, 1.787, 16.05], [5.747, 2.933, 17.822], [2.257, 6.805, 16.01], [0.758, 8.052, 11.967], [9.199, 6.802, 15.278], [5.86, 0.099, 18.476], [6.253, 3.098, 14.768], [5.709, -0.425, 14.738], [3.972, 3.199, 19.767], [5.066, 8.407, 10.012], [8.523, 3.636, 11.847], [1.064, 4.944, 13.073], [1.871, 3.778, 9.225], [9.432, 0.571, 14.897], [10.892, -0.837, 17.465]]}, "run_times": ["melt and quench of 2 cells with the learned potential PET-MAD, 64 runs (158 atoms): 1,978 to 5,809 s each on 4 vCPUs (AMD EPYC, Intel Xeon).", "r²SCAN relaxation, 126 runs (158 atoms): 113 to 1,008 s each on 16 vCPUs (AMD EPYC, Intel Xeon).", "HSE06 single point, 3 runs (158 atoms): 393 to 486 s each on 16 vCPUs (AMD EPYC)."]}